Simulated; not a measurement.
{"formula": "Zr3Ni4Bi2Sb2", "space_group": "I-42m", "property": "infrared spectrum", "method": {"name": "r²SCAN, from the harmonic vibrations at Γ and the Born charges", "program": "dft", "known_error": "In our tests of r²SCAN on 200 measured infrared and Raman lines of 41 crystals, half of the frequencies were within 1.6% and nine in ten within 7%, soft ones worst, but no intensity was compared with a measurement."}, "notes": ["By symmetry, the optical modes are 3A1 + 2B1, seen in Raman spectra alone; 5B2 + 9E, seen in both Raman and infrared spectra; and 2A2, seen in neither.", "Only a few kinds of bond are examined in naming a mode's motion, so it may also stretch others.", "The lines are at their harmonic, transverse frequencies. Stability away from Γ wasn't calculated. Intensities are areas, averaged over directions and for a mole of the formula as it's written. A relative one has the largest as 100, and is null where symmetry forbids the line. Brackets give the direction of the field that is absorbed. Only the main shares of the kinetic energy are given.", "The values leave out spin–orbit coupling."], "caution": "Some of these results are doubtful; see the notes after them.", "values": {"infrared_active_lines": 14, "strongest_line_cm-1": 236, "its_intensity_km_per_mol": 726, "total_intensity_km_per_mol": 2568, "highest_polar_longitudinal_frequency_cm-1": 249, "lines": [{"frequency_cm-1": 86, "symmetry": "A1", "relative_intensity": null, "raman_active": true, "kinetic_energy": "Bi 95%"}, {"frequency_cm-1": 87, "symmetry": "E (⊥ c)", "relative_intensity": 1, "raman_active": true, "kinetic_energy": "Bi 70%, Zr 22%"}, {"frequency_cm-1": 93, "symmetry": "B2 (∥ c)", "relative_intensity": 0, "raman_active": true, "kinetic_energy": "Bi 48%, Zr 28%, Sb 23%"}, {"frequency_cm-1": 98, "symmetry": "E (⊥ c)", "relative_intensity": 1, "raman_active": true, "kinetic_energy": "Sb 72%, Bi 20%"}, {"frequency_cm-1": 115, "symmetry": "E (⊥ c)", "relative_intensity": 0, "raman_active": true, "kinetic_energy": "Sb 51%, Zr 25%, Bi 22%"}, {"frequency_cm-1": 153, "symmetry": "A2", "relative_intensity": null, "raman_active": false, "kinetic_energy": "Sb 72%, Ni 28%"}, {"frequency_cm-1": 161, "symmetry": "E (⊥ c)", "relative_intensity": 10, "raman_active": true, "kinetic_energy": "Ni 62%, Zr 34%"}, {"frequency_cm-1": 164, "symmetry": "E (⊥ c)", "relative_intensity": 6, "raman_active": true, "kinetic_energy": "Ni 55%, Zr 32%", "motion": "stretches Ni–Sb"}, {"frequency_cm-1": 170, "symmetry": "B2 (∥ c)", "relative_intensity": 6, "raman_active": true, "kinetic_energy": "Zr 62%, Ni 17%"}, {"frequency_cm-1": 171, "symmetry": "B1", "relative_intensity": null, "raman_active": true, "kinetic_energy": "Ni 73%, Zr 27%", "motion": "stretches Ni–Sb"}, {"frequency_cm-1": 192, "symmetry": "E (⊥ c)", "relative_intensity": 2, "raman_active": true, "kinetic_energy": "Ni 38%, Zr 23%, Sb 22%", "motion": "stretches Ni–Bi"}, {"frequency_cm-1": 195, "symmetry": "B1", "relative_intensity": null, "raman_active": true, "kinetic_energy": "Zr 73%, Ni 27%"}, {"frequency_cm-1": 202, "symmetry": "A1", "relative_intensity": null, "raman_active": true, "kinetic_energy": "Ni 98%", "motion": "stretches Ni–Bi"}, {"frequency_cm-1": 202, "symmetry": "B2 (∥ c)", "relative_intensity": 11, "raman_active": true, "kinetic_energy": "Ni 83%", "motion": "stretches Ni–Bi"}, {"frequency_cm-1": 207, "symmetry": "A2", "relative_intensity": null, "raman_active": false, "kinetic_energy": "Ni 72%, Sb 28%", "motion": "stretches Ni–Sb"}, {"frequency_cm-1": 215, "symmetry": "E (⊥ c)", "relative_intensity": 43, "raman_active": true, "kinetic_energy": "Zr 52%, Ni 27%"}, {"frequency_cm-1": 219, "symmetry": "E (⊥ c)", "relative_intensity": 73, "raman_active": true, "kinetic_energy": "Zr 49%, Ni 35%"}, {"frequency_cm-1": 224, "symmetry": "B2 (∥ c)", "relative_intensity": 89, "raman_active": true, "kinetic_energy": "Zr 49%, Ni 42%"}, {"frequency_cm-1": 228, "symmetry": "A1", "relative_intensity": null, "raman_active": true, "kinetic_energy": "Ni 97%", "motion": "stretches Ni–Bi"}, {"frequency_cm-1": 228, "symmetry": "B2 (∥ c)", "relative_intensity": 10, "raman_active": true, "kinetic_energy": "Ni 37%, Zr 35%, Sb 27%"}, {"frequency_cm-1": 236, "symmetry": "E (⊥ c)", "relative_intensity": 100, "raman_active": true, "kinetic_energy": "Ni 53%, Zr 36%", "motion": "stretches Ni–Bi"}]}, "structure": {"cell": {"a": 6.155, "c": 12.026}, "sites": [["Zr", "2a", 0, 0, 0], ["Zr", "4d", 0, 0.5, 0.25], ["Ni", "8i", 0.2365, 0.2365, 0.1256], ["Bi", "4e", 0, 0, 0.2686], ["Sb", "4c", 0, 0.5, 0]], "relaxed_in": "r²SCAN", "starting_structure": "a calculated one from the Open Quantum Materials Database"}, "ground_state": {"method": "r²SCAN", "program": "dft", "energy_above_hull_meV_per_atom": 20, "magnetic_order": "none"}, "notes_on_the_results": {"notes": ["The second strongest line, at 224 cm⁻¹, is 89% as strong as the strongest, so a small error could make them change places.", "The Born charges, as means over directions and each element's atoms, are 2.55 for Zr, −2.99 for Ni, 1.35 for Bi and 0.80 for Sb. A line's dipole needn't follow from the mean Born charges, since their principal values run from 2.12 to 3.05 for Zr and from 0.49 to 1.19 for Sb.", "The remaining notes are on the crystal's structure and ground state.", "The crystal lies 20 meV per atom above another structure of this formula, one from OQMD in space group I-42m too but with its atoms arranged differently.", "Without spin–orbit coupling, a narrow gap in r²SCAN of a compound of Sb, Te, Hg or Tl can be too wide as well as too narrow."]}, "run_times": {"this_property": ["r²SCAN DFPT Γ-point phonons, permittivity and Born charges with their ground state (11 atoms, 5×5×5 k-mesh, further k-points of its own for the field's response): 87 s on 16 vCPUs (Intel Xeon)."]}}